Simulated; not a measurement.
{"formula": "SrP4", "space_group": "P2_1/c", "property": "band gap", "method": {"name": "HSE06, without phonons or spin–orbit coupling, but for the values that name the coupling", "program": "dft"}, "notes": ["Coordinates of k are in the reciprocal axes of the conventional cell."], "structure": {"cell": {"a": 6.064, "b": 5.286, "c": 7.908, "beta": 98.25}, "sites": [["Sr", "2a", 0, 0, 0], ["P", "4e", 0.3051, 0.2032, 0.7635], ["P", "4e", 0.4076, 0.5907, 0.102]], "relaxed_in": "r²SCAN+rVV10", "starting_structure": "a calculated one from the Alexandria database"}, "values": {"band_gap_eV": 0.85, "gap_type": "indirect", "valence_top_at": "zone-boundary point k = (0.5, 0, 0)", "conduction_bottom_at": "Γ", "least_direct_gap_eV": 1.31, "least_direct_gap_at": "zone-boundary point k = (0.5, 0, 0)", "band_gap_with_spin_orbit_eV": 0.85}, "ground_state": {"method": "r²SCAN+rVV10", "program": "dft", "energy_above_hull_meV_per_atom": 81, "band_gap_eV": 0.34, "magnetic_order": "none"}, "notes_on_the_results": {"notes": ["Spin–orbit coupling doesn't change the gap in r²SCAN on this structure, and so is taken not to change HSE06's."], "on_the_method": {"known_error": "In our tests on 27 semiconductors to which it gave under 1 eV, HSE06 missed the measured gap by 0.2 eV on average."}}, "run_times": {"this_property": ["HSE06 single point with band energies (10 atoms, 75 k-points, bands at 2 k-points): 14 s on 16 vCPUs (AMD EPYC).", "r²SCAN single point, 2 runs (10 atoms): 7 s (36 k-points) and 10 s (150 k-points) on 4 vCPUs (AMD EPYC).", "r²SCAN single point with band energies (10 atoms, 90 k-points, bands at 175 k-points): 5 s on 16 vCPUs (AMD EPYC).", "r²SCAN single point with band energies, 2 runs (10 atoms, 90 k-points): 12 s (bands at 11 k-points) and 13 s (bands at 22 k-points) on 4 vCPUs (AMD EPYC).", "r²SCAN+SOC single point with band energies (10 atoms, 60 k-points, with a search for the band edges over many further k-points): 12 s on 16 vCPUs (AMD EPYC).", "Together these used 11 vCPU-minutes.", "Of these, the runs added for a study of the band edges with spin–orbit coupling (methods run: r²SCAN, r²SCAN+SOC) used 7.3 vCPU-minutes.", "A calculation may also rest on runs that weren't added for it."]}}